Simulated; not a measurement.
{"formula": "SrLaGaO4", "space_group": "I4mm", "property": "point defect", "of": {"defect": "Y on Sr's site"}, "method": {"name": "r²SCAN supercell at one k-point, searched from several starting structures in PBEsol, corrected for its size, and set against HSE06's band edges", "program": "VASP 6.6.1, with our DFT code for the band edges and the permittivity, and pydefect 0.10.1 for the correction"}, "notes": ["Charges from +1 to −1 were calculated, in a supercell of 63 atoms whose images lie 10.3 Å apart. There, at one mean-value k-point, away from Γ, VASP relaxed ten defect structures with PBEsol, and then, with r²SCAN, the best at each charge that the defect held. A relaxation stops, often at its first step in the second functional, once it is predicted to gain under 4 meV more in the first or 8 meV in the second, and that gain is counted. One that runs out of steps may have up to 50 meV left. The size correction (after Kumagai and Oba) uses a static permittivity of 21 to 29 by axis.", "The remaining notes are on the crystal's structure and ground state.", "The gap in r²SCAN is typically 20 to 30% too narrow, by our tests."], "caution": "Some of these results are doubtful; see the notes after them.", "structure": {"cell": {"a": 3.849, "c": 12.575}, "sites": [["Sr", "2a", 0, 0, 0], ["La", "2a", 0, 0, 0.2836], ["Ga", "2a", 0, 0, 0.6353], ["O", "2a", 0, 0, 0.4739], ["O", "2a", 0, 0, 0.8068], ["O", "4b", 0, 0.5, 0.147]], "relaxed_in": "r²SCAN", "starting_structure": "a calculated one from the Materials Project"}, "values": {"host_band_gap_eV": 4.79, "stable_charges": [1, 0], "further_charges_may_be_stable": true, "transition_levels": [{"charges": "+1/0", "above_valence_band_eV": 4.77, "below_conduction_band_eV": 0.01, "kind": "shallow donor"}], "formation_energy_with_fermi_level_at_valence_band_top_eV": {"+1": -2.62, "0": 2.15}, "formation_energy_with_fermi_level_in_mid_gap_eV": -0.23, "growth_for_these_energies": {"favours_the_defect": "most", "chemical_potentials_from_elements_at_0_K_eV": {"Y": -4.06, "Sr": -2.27}, "in_equilibrium_with": ["solid La₃GaO₆ from the Materials Project", "solid SrGa₄ from the Materials Project", "solid Sr₃Ga₄O₉ from the Materials Project", "solid Sr₆Y₂Ga₄O₁₅ (structure by analogy)"]}}, "ground_state": {"method": "r²SCAN", "program": "our DFT code", "energy_above_hull_meV_per_atom": 0, "magnetic_order": "none"}, "notes_on_the_results": {"notes": ["Aligned by the mean electrostatic potential, HSE06's valence-band top lies 0.75 eV below r²SCAN's, and its conduction-band bottom 0.28 eV above r²SCAN's, whose gap is 3.76 eV with the supercell's settings. Unless it is said below, a deep level stays put while those edges move, so its depth changes by that edge's shift.", "The level (+1/0) is shallow: no deeper state of its electron was found by a search that began in PBEsol, and a hydrogen-like model with a calculated band mass of 0.68 free-electron masses binds it by roughly 0.013 eV.", "At a charge of +1, it has 9 O at 2.21 to 2.61 Å, where Sr had 9 O at 2.43 to 2.74 Å.", "Much of the conduction-band bottom lies on La, whose 4f levels r²SCAN misplaces, so the defect's levels are less sure than usual. At a charge of −1 the extra electrons spread widely from each of the search's usual starting structures that settled in PBEsol, whose conduction band lies too low. So four distorted starting structures were relaxed again at a k-point where that band lies 0.27 eV higher. None gave a settled structure with those electrons localised in the gap. A DX centre isn't ruled out.", "O₂ is taken as no richer than at 1000 K and 1 bar, and all else is at 0 K. With the Fermi level less than 2.62 eV above the valence-band top its energy is below zero, so it would form until it had pushed the Fermi level back.", "Only the nearest neighbours are listed, so longer bonds may be left out. HSE06 often makes so wide a gap too narrow, by a few tenths of an eV or, in the widest, by over 2 eV, so levels may lie further from one edge or both than is given, and one just inside the true gap may be missed. The edges' error also passes into the formation energies of charged states, and of those with a shallow or localised carrier."], "on_the_method": {"known_error": "Twenty donors' levels were 0.15 eV from measured ones on average, but the seven deeper than 0.1 eV were 0.4 off and the worst 1.4; formation energies were 0.5 eV off for Schottky and Frenkel pairs, nearly all in halides, and a like calculation of neutral oxygen vacancies was 0.8 eV off."}}, "run_times": {"this_property": ["Our DFT code, r²SCAN single point (7 atoms, 100 k-points): 5 s on 4 vCPUs (Intel Xeon).", "Our DFT code, HSE06 single point with band energies (7 atoms, 75 k-points, bands at 4 k-points): 23 s on 16 vCPUs (Intel Xeon).", "Our DFT code, r²SCAN single point with band energies (7 atoms, 243 k-points, bands at 4 k-points): 5 s on 4 vCPUs (Intel Xeon).", "Our DFT code, r²SCAN DFPT Γ-point phonons, permittivity and Born charges with their ground state (7 atoms, 100 k-points, further k-points of its own for the field's response): 29 s on 4 vCPUs (AMD EPYC).", "pydefect, finite-size charge corrections, 11 runs: 2 to 3 s each on 4 vCPUs, summing to 27 s.", "Its runs, timed or not, include those on the perfect crystal, and any on an element, but not those behind its hull of competing phases."]}}